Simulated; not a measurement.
{"formula": "Ca4Sb2O", "space_group": "I4/mmm", "property": "point defect", "of": {"defect": "interstitial Sb"}, "method": {"name": "r²SCAN+rVV10 supercell at one k-point, searched from several starting structures in PBEsol, corrected for its size, and set against HSE06's band edges", "program": "VASP 6.6.1, with our DFT code for the band edges and the permittivity, and pydefect 0.10.1 for the correction"}, "notes": ["Charges from −1 to −3 were calculated, in a supercell of 49 atoms whose images lie 10.4 Å apart. There, at one mean-value k-point, away from Γ, VASP relaxed eleven defect structures with PBEsol, and then, with r²SCAN+rVV10, the best at each charge that the defect held. A relaxation stops, often at its first step in the second functional, once it is predicted to gain under 4 meV more in the first or 8 meV in the second, and that gain is counted. One that runs out of steps may have up to 50 meV left. The size correction (after Kumagai and Oba) uses a static permittivity of 17 to 33 by axis.", "O₂ is taken as no richer than at 1000 K and 1 bar, and all else is at 0 K.", "Only its likeliest places were calculated, so a lower one may have been missed. Only the nearest neighbours are listed, so longer bonds may be left out.", "The remaining notes are on the crystal's structure and ground state.", "The gap in r²SCAN+rVV10 is typically 20 to 30% too narrow, by our tests.", "With spin–orbit coupling a gap in r²SCAN+rVV10 is usually too narrow, so it needn't be nearer the real one than the gap without."], "caution": "Some of these results are doubtful; see the notes after them.", "values": {"host_band_gap_eV": 1.54, "stable_charges": null, "transition_levels": [{"charges": "0/-1", "above_valence_band_eV": null, "below_conduction_band_eV": null}], "formation_energy_with_fermi_level_at_valence_band_top_eV": {"0": null, "-1": 3.26}, "formation_energy_with_fermi_level_in_mid_gap_eV": 2.49, "growth_for_these_energies": {"favours_the_defect": "most", "chemical_potentials_from_elements_at_0_K_eV": {"Sb": 0.0}, "in_equilibrium_with": ["elemental Sb"]}, "opposite_growth": {"chemical_potentials_from_elements_at_0_K_eV": {"Sb": -3.3}, "in_equilibrium_with": ["elemental Ca", "solid CaO from the Materials Project"], "adds_to_formation_energy_eV": 3.3}}, "structure": {"cell": {"a": 4.668, "c": 16.212}, "sites": [["Ca", "4c", 0, 0.5, 0], ["Ca", "4e", 0, 0, 0.1651], ["Sb", "4e", 0, 0, 0.3607], ["O", "2a", 0, 0, 0]], "relaxed_in": "r²SCAN+rVV10", "starting_structure": "a measured one from the Crystallography Open Database"}, "ground_state": {"method": "r²SCAN+rVV10", "program": "our DFT code", "energy_above_hull_meV_per_atom": 0, "magnetic_order": "none"}, "notes_on_the_results": {"notes": ["Aligned by the mean electrostatic potential, HSE06's valence-band top lies 0.18 eV below r²SCAN+rVV10's, and its conduction-band bottom 0.15 eV above r²SCAN+rVV10's, whose gap is 1.21 eV with the supercell's settings. These values leave out spin–orbit coupling, which narrows the ground state's gap by 0.18 eV. Unless it is said below, a deep level stays put while those edges move, so its depth changes by that edge's shift.", "The level (0/−1) isn't settled: at a charge of 0, not every starting structure settled in the search for a distortion that traps its hole. It isn't known whether the defect can turn positive.", "At a charge of −1, it has 1 Sb at 2.77 Å and 4 Ca at 2.91 to 3.10 Å, and one Sb atom has moved 1.4 Å away from it.", "These further numbers aren't settled. At a charge of 0 the search for a trapped hole found one that is bound by 0.53 eV, but only 24% of it lies on its leading atom. The distortion that traps the hole costs 0.55 eV, so that its light would peak at 0.46 eV. With a calculated band mass of 0.44 free-electron masses, a hydrogen-like model would bind the hole at a charge of 0 by roughly 0.013 eV.", "A separate search, for the crystal's doping limits, found this defect lower, with a formation energy at the valence-band top of 1.82 eV at a charge of +3, 1.94 eV at +2 and 2.13 eV at +1. So which charges are stable isn't settled, nor is any level or energy that this undercuts.", "These numbers aren't settled, and are only for information. The charges that came out stable are 0 and −1. With the Fermi level at the valence-band top, the formation energy came out at 3.25 eV or less at a charge of 0. A bound isn't a run's energy, but that of the next charge with a weakly bound carrier added."], "on_the_method": {"known_error": "This sort of defect wasn't checked systematically, but donors' levels deeper than 0.1 eV were 0.4 eV from measured ones on average, and anion vacancies' 0.6 eV; formation energies were 0.5 eV off for Schottky and Frenkel pairs, nearly all in halides, and a like calculation of neutral oxygen vacancies was 0.8 eV off."}}, "run_times": {"this_property": ["Our DFT code, r²SCAN single point, 2 runs (7 atoms): 6 s (75 k-points) and 7 s (243 k-points) on 4 vCPUs (Intel Xeon Platinum 8488C).", "Our DFT code, r²SCAN single point with band energies, 5 runs (7 atoms, 75 k-points): from 4 s (bands at 5 k-points) to 8 s (bands at 55 k-points) on 4 vCPUs, summing to 29 s.", "Our DFT code, HSE06 single point with band energies (7 atoms, 147 k-points, bands at 2 k-points): 58 s on 16 vCPUs (AMD EPYC).", "Our DFT code, r²SCAN single point with band energies (7 atoms, 147 k-points, bands at 4 k-points): 7 s on 4 vCPUs (AMD EPYC).", "Our DFT code, r²SCAN DFPT Γ-point phonons, permittivity and Born charges with their ground state (7 atoms, 100 k-points, 600-point k-mesh for the density and further k-points of its own for the field's response): 37 s on 16 vCPUs (AMD EPYC).", "pydefect, finite-size charge corrections, 24 runs: 2 to 5 s each on 4 vCPUs, summing to 64 s.", "Its runs, timed or not, include those on the perfect crystal, and any on an element, but not those behind its hull of competing phases."]}}